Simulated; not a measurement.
{"formula": "Cu9Ti2O6(B2O5)2(BO3)2", "space_group": "P-1", "property": "magnetic ground state among collinear orders", "method": {"name": "r²SCAN+U (U = 3 eV on Cu and 1.4 eV on Ti)", "program": "dft", "known_error": "It can choose the wrong order, or give one to a crystal that really has none, and on three antiferromagnets of divalent Cu in our tests, r²SCAN with a U made the strongest coupling 1.3 to 1.9 times the measured one. Its competing phases and elements may have used any of our builds. Put on one zero, their energies agreed within 0.13 meV per atom in nine of ten, but about one magnetic run in fifty ended in another state."}, "notes": ["The moments are spins alone, and a site's is that within a sphere whose radius is about 0.4 of its atom's shortest bond.", "A label such as Cu1 counts that element's sites, in the structure's order.", "In our tests on ten oxides and oxychlorides of divalent Cu, the gap in r²SCAN with a U missed measured ones by 0.4 eV on average, and was from 1.0 too narrow to 0.4 too wide."], "caution": "Some of these results are doubtful; see the notes after them.", "values": {"magnetic_order": "antiferromagnetic", "kind_of_order_is_decided_in_this_method": true, "net_moment_μB_per_formula_unit": 0.0, "site_moments_μB": {"Cu1": [0.71, -0.71], "Cu2": [0.69, -0.69], "Cu3": [0.7, -0.7], "Cu4": [0.68, -0.68], "Cu5": [0.71, -0.71], "Cu6": [0.68, -0.68], "Cu7": [0.69, -0.69], "Cu8": [0.7, -0.7], "Cu9": [0.72, -0.72], "O7": [0.08, -0.08], "O9": [0.07, -0.07], "O15": [0.18, -0.18], "O17": [0.04, -0.04], "O19": [0.16, -0.16]}, "list_of_orders": [{"order": "the ground state's order (spins opposed in all of the Cu3–Cu7 pairs at 2.93 Å, none of the Cu2–Cu6 pairs at 2.95 Å, all of the Cu5–Cu9 pairs at 2.97 Å, all of the Cu4–Cu6 pairs at 2.99 Å, all of the Cu7–Cu7 pairs at 3.26 Å, all of the Cu7–Cu9 pairs at 3.48 Å, all of the Cu2–Cu3 pairs at 3.67 Å and none of the Cu2–Cu8 pairs at 4.10 Å)", "energy_meV_per_magnetic_atom": -24}, {"order": "spins opposed in all of the Cu3–Cu7 pairs at 2.93 Å, none of the Cu2–Cu6 pairs at 2.95 Å, all of the Cu5–Cu9 pairs at 2.97 Å, all of the Cu4–Cu6 pairs at 2.99 Å, none of the Cu7–Cu7 pairs at 3.26 Å, all of the Cu7–Cu9 pairs at 3.48 Å, all of the Cu2–Cu3 pairs at 3.67 Å and none of the Cu2–Cu8 pairs at 4.10 Å", "energy_meV_per_magnetic_atom": -23}, {"order": "spins opposed in all of the Cu3–Cu7 pairs at 2.93 Å, all of the Cu2–Cu6 pairs at 2.95 Å, all of the Cu5–Cu9 pairs at 2.97 Å, none of the Cu4–Cu6 pairs at 2.99 Å, all of the Cu7–Cu7 pairs at 3.26 Å, all of the Cu7–Cu9 pairs at 3.48 Å, all of the Cu2–Cu3 pairs at 3.67 Å and all of the Cu2–Cu8 pairs at 4.10 Å", "energy_meV_per_magnetic_atom": -22}, {"order": "parallel spins", "energy_meV_per_magnetic_atom": 0}]}, "structure": {"cell": {"a": 7.275, "b": 10.653, "c": 11.453, "alpha": 104.33, "beta": 96.48, "gamma": 90.75}, "sites": [["Cu", "2i", 0.0527, 0.2891, 0.3101], ["Cu", "2i", 0.0822, 0.2636, 0.8658], ["Cu", "2i", 0.1346, 0.9965, 0.389], ["Cu", "2i", 0.1847, 0.8583, 0.9803], ["Cu", "2i", 0.2372, 0.5036, 0.5152], ["Cu", "2i", 0.3357, 0.129, 0.0071], ["Cu", "2i", 0.3835, 0.0014, 0.612], ["Cu", "2i", 0.3722, 0.7343, 0.2068], ["Cu", "2i", 0.4261, 0.7189, 0.7127], ["Ti", "2i", 0.1182, 0.5868, 0.9296], ["Ti", "2i", 0.3863, 0.3978, 0.0473], ["B", "2i", 0.0372, 0.5751, 0.3147], ["B", "2i", 0.0599, 0.9942, 0.7909], ["B", "2i", 0.183, 0.7616, 0.4824], ["B", "2i", 0.3287, 0.244, 0.5337], ["B", "2i", 0.4274, 0.0046, 0.2069], ["B", "2i", 0.492, 0.4352, 0.6973], ["O", "2i", 0.0545, 0.1066, 0.2807], ["O", "2i", 0.0529, 0.1008, 0.7424], ["O", "2i", 0.069, 0.477, 0.3705], ["O", "2i", 0.0712, 0.4413, 0.7916], ["O", "2i", 0.0961, 0.7121, 0.8436], ["O", "2i", 0.1083, 0.6993, 0.3663], ["O", "2i", 0.1207, 0.4178, 0.0169], ["O", "2i", 0.1598, 0.9955, 0.8986], ["O", "2i", 0.1708, 0.7373, 0.0815], ["O", "2i", 0.1908, 0.8932, 0.5066], ["O", "2i", 0.2341, 0.3163, 0.467], ["O", "2i", 0.2419, 0.6926, 0.5645], ["O", "2i", 0.3192, 0.1126, 0.5048], ["O", "2i", 0.3492, 0.993, 0.092], ["O", "2i", 0.3514, 0.2542, 0.9089], ["O", "2i", 0.3673, 0.5501, 0.9566], ["O", "2i", 0.3826, 0.5505, 0.2024], ["O", "2i", 0.4042, 0.9136, 0.2728], ["O", "2i", 0.4198, 0.2786, 0.1407], ["O", "2i", 0.4172, 0.5314, 0.6539], ["O", "2i", 0.4492, 0.8983, 0.7269], ["O", "2i", 0.449, 0.3041, 0.6392]], "relaxed_in": "r²SCAN+U (U = 3 eV on Cu and 1.4 eV on Ti)", "starting_structure": "a measured one from the Crystallography Open Database"}, "ground_state": {"method": "r²SCAN+U", "program": "dft", "energy_above_hull_meV_per_atom": 37}, "notes_on_the_results": {"notes": ["By their coarse meshes of k-points, the list's energies can be several meV off.", "Spins are opposed in all of the Cu3–Cu7 pairs at 2.95 Å and in all of the Cu5–Cu9 pairs at 2.99 Å.", "This is the lowest state found from 56 collinear starts. The list's distances and energies, per Cu, are from rougher runs with fewer k-points, on the structure relaxed from parallel spins. With the two compared states relaxed and with the full k-points, this state lies 26 meV per Cu below parallel spins. The list leaves out further states, from −21 up.", "The electrons with a U may settle in several states, and this is the lowest that a search found in this cell."]}}